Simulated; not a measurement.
{"formula": "ClO2", "space_group": "Pbca", "property": "electric field gradients and quadrupole couplings", "method": {"name": "r²SCAN+rVV10", "program": "dft", "known_error": "In our tests on 74 crystals, 83 quadrupole couplings of various elements lay typically 10% from the measured ones, and within 25% four times in five, though small ones can be far off."}, "notes": ["The gradients are for atoms at rest. Vzz is the tensor's principal value of largest size. A coupling is the size of eQVzz/h, for the isotope's tabulated quadrupole moment Q (Stone, IAEA, INDC(NDS)-0833, 2021). A site's number counts its element's sites in the structure's order."], "caution": "Some of these results are doubtful; see the notes after them.", "structure": {"cell": {"a": 5.305, "b": 10.572, "c": 6.469}, "sites": [["Cl", "8c", 0.1728, 0.114, 0.008], ["O", "8c", 0.0774, 0.2103, 0.153], ["O", "8c", 0.2201, 0.5125, 0.601]], "relaxed_in": "r²SCAN+rVV10", "starting_structure": "a calculated one from the Materials Project"}, "values": {"sites": {"Cl": {"Vzz_1e21_V_per_m2": 26.3, "asymmetry": 0.82, "Vzz_axis": "at 35° to its shortest bond (to O)", "isotope": "35Cl", "quadrupole_coupling_size_MHz": 52.0, "highest_NQR_line_MHz": 28.7}, "O1": {"Vzz_1e21_V_per_m2": 17.8, "asymmetry": 0.14, "isotope": "17O", "quadrupole_coupling_size_MHz": 11.0, "highest_NQR_line_MHz": 3.29}, "O2": {"Vzz_1e21_V_per_m2": 15.6, "asymmetry": 0.65, "isotope": "17O", "quadrupole_coupling_size_MHz": 9.66, "highest_NQR_line_MHz": 2.71}}}, "ground_state": {"method": "r²SCAN+rVV10", "program": "dft", "energy_above_hull_meV_per_atom": 196, "magnetic_order": "none"}, "notes_on_the_results": {"notes": ["By Löwdin's projections, Cl's p orbital along the axis of Vzz holds 0.88 electrons, and the two across it 1.43 each on average. These counts move charge from anions to cations, so they compare only between sites with like neighbours, and to about 0.03 electron. In our tests such counts followed large changes of a gradient, but not always those of about 10%.", "Where the asymmetry is near 1, Vzz's sign and axis say little.", "The remaining notes are on the crystal's structure and ground state.", "Learned potentials relaxed some other structures of this formula and put them higher, and DFT didn't calculate them, so one may still be lower.", "In our tests on crystals of molecules, so narrow a gap in r²SCAN+rVV10 was typically 25 to 40% narrower than HSE06's, which may itself be too narrow."]}, "run_times": {"this_property": ["r²SCAN+rVV10 single point with electric field gradients (24 atoms, 108 k-points): 12 s on 16 vCPUs (Intel Xeon).", "r²SCAN+rVV10 single point (24 atoms, 108 k-points): 12 s on 16 vCPUs (Intel Xeon).", "Together these used 6.4 vCPU-minutes."]}}